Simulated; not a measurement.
{"formula": "Ba2CaIr", "space_group": "Immm", "property": "electric field gradients and quadrupole couplings", "method": {"name": "r²SCAN+rVV10", "program": "dft", "known_error": "These runs use's own PAW data, which differ from the ground state's."}, "notes": ["The gradients are for atoms at rest. Vzz is the tensor's principal value of largest size. A coupling is the size of eQVzz/h, for the isotope's tabulated quadrupole moment Q (Stone, IAEA, INDC(NDS)-0833, 2021).", "Spin–orbit coupling is left out, which can move the gradients at and beside Ir. In our tests it moved some heavy elements' by next to nothing, and Bi's in Bi₂Se₃ by over half."], "caution": "Some of these results are doubtful; see the notes after them.", "structure": {"cell": {"a": 4.52, "b": 5.678, "c": 13.158}, "sites": [["Ba", "4i", 0, 0, 0.3503], ["Ca", "2a", 0, 0, 0], ["Ir", "2d", 0.5, 0, 0.5]], "relaxed_in": "r²SCAN+rVV10", "starting_structure": "a calculated one from the Alexandria database"}, "values": {"sites": {"Ba": {"Vzz_1e21_V_per_m2": -2.64, "asymmetry": 0.01, "isotope": "137Ba", "quadrupole_coupling_size_MHz": 15.1, "highest_NQR_line_MHz": 7.53}, "Ca": {"Vzz_1e21_V_per_m2": -5.1, "asymmetry": 0.04, "isotope": "43Ca", "quadrupole_coupling_size_MHz": 5.03, "highest_NQR_line_MHz": 1.08}, "Ir": {"Vzz_1e21_V_per_m2": 11.7, "asymmetry": 0.3, "Vzz_axis": "along a", "isotope": "191Ir", "quadrupole_coupling_size_MHz": 232, "highest_NQR_line_MHz": 118}}}, "ground_state": {"method": "r²SCAN+rVV10", "program": "dft", "energy_above_hull_meV_per_atom": 48, "magnetic_order": null}, "notes_on_the_results": {"notes": ["By Löwdin's projections in the DFT code, Ir's d orbitals hold 8.37 electrons, and dxy + dx²−y² − (dxz + dyz)/2 − dz² is +0.03, with z along the axis of Vzz. These counts move charge from anions to cations, so they compare only between sites with like neighbours, and to about 0.03 electron. A positive imbalance makes Vzz more positive, but uneven p orbitals, which aren't counted, often outweigh it.", "The gradient at Ir is less sure than the known error says.", "At Ba and Ca, a coarser mesh of k-points may change the gradient by up to a quarter, or by 0.04 × 10²¹ V/m² where it is small."]}, "run_times": {"this_property": ["r²SCAN+rVV10 single point with electric field gradients (4 atoms, 6,000 k-points): 5.4 min on 4 vCPUs (Intel Xeon).", "r²SCAN+rVV10 single point with electric field gradients on a coarser k-mesh as a check (4 atoms, 2,560 k-points): 80 s on 4 vCPUs (Intel Xeon).", "r²SCAN+rVV10 single point (4 atoms, 1,296 k-points): 14 s on 16 vCPUs (AMD EPYC).", "Together these used 31 vCPU-minutes."]}}